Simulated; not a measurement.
{"formula": "Tl2CuCoF6", "space_group": "I4/mmm", "property": "electric field gradients and quadrupole couplings", "method": {"name": "r²SCAN+U (U = 2.3 eV on Co)", "program": "dft", "known_error": "In our tests on 74 crystals, none a known magnet or with a U, 83 quadrupole couplings lay typically 10% from the measured ones, but small ones can be far off, and in four salts with nearly degenerate d orbitals Fe's Mössbauer splittings were mostly 1.6 to 3 times too large."}, "notes": ["The gradients are for atoms at rest. Vzz is the tensor's principal value of largest size. A coupling is the size of eQVzz/h, for the isotope's tabulated quadrupole moment Q (Stone, IAEA, INDC(NDS)-0833, 2021). A site's number counts its element's sites in the structure's order.", "Spin–orbit coupling is left out, which can move the gradients at and beside Tl. In our tests it moved some heavy elements' by next to nothing, and Bi's in Bi₂Se₃ by over half.", "We haven't compared a gradient at Tl with measurement, so the known error doesn't cover it.", "The gradients are those of the magnetic state, whose order, uneven filling of the orbitals or slight distortion can give a site a gradient or an asymmetry that the structure's symmetry forbids. Where it makes a site's atoms differ, the largest is given. An NQR line leaves out the hyperfine field of that order, which would split it.", "The remaining notes are on the crystal's structure and ground state.", "r²SCAN+U can choose the wrong magnetic order, or give one to a crystal that really has none."], "caution": "The crystal's structure or ground state is in some doubt; see the notes after the results.", "values": {"sites": {"Tl": {"Vzz_1e21_V_per_m2": -1.37, "asymmetry": 0.09}, "Cu": {"Vzz_1e21_V_per_m2": 24.7, "asymmetry": 0.01, "Vzz_axis": "along c (towards a neighbouring F)", "isotope": "63Cu", "quadrupole_coupling_size_MHz": 131, "highest_NQR_line_MHz": 65.7}, "Co": {"Vzz_1e21_V_per_m2": 8.66, "asymmetry": 0.46, "isotope": "59Co", "quadrupole_coupling_size_MHz": 87.9, "highest_NQR_line_MHz": 18.4}, "F1": {"Vzz_1e21_V_per_m2": 12.9, "asymmetry": 0.03}, "F2": {"Vzz_1e21_V_per_m2": 8.92, "asymmetry": 0.11}}}, "structure": {"cell": {"a": 5.919, "c": 8.025}, "sites": [["Tl", "4d", 0, 0.5, 0.25], ["Cu", "2a", 0, 0, 0], ["Co", "2b", 0, 0, 0.5], ["F", "4e", 0, 0, 0.2361], ["F", "8h", 0.2567, 0.2567, 0]], "relaxed_in": "r²SCAN+U (U = 2.3 eV on Co)", "starting_structure": "a calculated one from the Alexandria database"}, "ground_state": {"method": "r²SCAN+U", "program": "dft", "energy_above_hull_meV_per_atom": 18, "magnetic_order": "ferrimagnetic"}, "notes_on_the_results": {"notes": ["By Löwdin's projections, Cu's d orbitals hold 9.20 electrons, and dxy + dx²−y² − (dxz + dyz)/2 − dz² is +0.75, with z along the axis of Vzz. These counts move charge from anions to cations, so they compare only between sites with like neighbours, and to about 0.03 electron. A positive imbalance makes Vzz more positive, but uneven p orbitals, which aren't counted, often outweigh it.", "The remaining notes are on the crystal's structure and ground state.", "The electrons with a U may settle in several states, and this is the lowest that a search found in this cell.", "The crystal has moments on Cu, which has no U, and in our tests on such compounds the gap in r²SCAN+U was typically a third of HSE06's."]}, "run_times": {"this_property": ["r²SCAN+U single point with electric field gradients (10 atoms, 300 k-points, spin-polarised): 17 s on 16 vCPUs (Intel Xeon).", "r²SCAN+U single point (10 atoms, 300 k-points, spin-polarised): 27 s on 16 vCPUs (Intel Xeon).", "Together these used 12 vCPU-minutes."]}}